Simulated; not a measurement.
{"formula": "PbSe", "space_group": "Fm-3m", "property": "a dopant's or impurity's charge states, levels and formation energy", "of": {"defect": "Ta on Pb's site"}, "series": ["Guests on Pb's site in PbSe (Fm-3m)", "Ta on Pb's site in different crystals"], "results": {"r²SCAN+rVV10": {"method": {"name": "r²SCAN+rVV10 supercell at one k-point, searched from several starting structures in PBEsol, corrected for its size, and set against HSE06's band edges, with the energies of the states that are stable or nearly so from a larger supercell of 128 atoms at four k-points", "program": "VASP 6.6.1 for the supercells and the alignment of the band edges, and our DFT code for the host's permittivities, gap in HSE06 and competing phases, with our own scripts for the search, the relaxations and the size correction", "known_error": "As it's run here, against 33 measured levels of 4d and 5d metals on a site (21 in Si or Ge), this method was 0.18 eV off on average, or 14% of the gap (35% at worst), and mostly too high, where guessing mid-gap is 26% off. Any that it didn't find in the gap (5) count as at its edge. That passed our mark. For impurities of all sorts it missed our pass mark in Ge, since it lacked over a fifth of the levels and it often mistook the change from one guest to another: 29 levels were 24% of the gap off on average, and mostly too high. The tests of the method as it's run here weren't blind: the calculation, and our rules for which values count, were refined after results on those cases had been seen, though nothing was fitted to them. Formation energies were checked only for 8 interstitial 3d metals in Si, and were 0.43 eV (16%) from measured ones on average, and mostly too low.", "formation_energies": "They are VASP's, all shifted by under 0.01 eV, which is our DFT code's difference from it on single points at a charge of +3, each with its own elements. That is because VASP's PAW files here are lighter."}, "values": {"host_band_gap_in_HSE06_eV": 0.72, "stable_charges": [3, 2, 1, 0], "further_charges_may_be_stable": true, "transition_levels": [{"charges": "+3/+2", "rests_on": "a hydrogen-like model with r²SCAN's band mass", "above_valence_band_eV": 0.71, "below_conduction_band_eV": 0.01, "kind": "shallow donor"}, {"charges": "+2/+1", "rests_on": "a hydrogen-like model with r²SCAN's band mass", "above_valence_band_eV": 0.72, "below_conduction_band_eV": 0.0, "kind": "shallow donor"}, {"charges": "+1/0", "rests_on": "a hydrogen-like model with r²SCAN's band mass", "above_valence_band_eV": 0.72, "below_conduction_band_eV": 0.0, "kind": "shallow donor"}], "formation_energy_with_fermi_level_at_valence_band_top_eV": {"+3": -0.47, "+2": 0.24, "+1": 0.96, "0": 1.68}, "formation_energy_with_fermi_level_in_mid_gap_eV": 0.61, "growth_for_these_energies": {"favours_the_defect": "most", "chemical_potentials_from_elements_at_0_K_eV": {"Ta": -0.4, "Pb": 0.0}, "in_equilibrium_with": ["solid PbTaSe₂ from the Materials Project"]}}, "bader_charges": {"method": "Bader's partition of r²SCAN+rVV10's density in our DFT code, on VASP's structures and spins, in units of e. They are usually much smaller than formal charges.", "by_the_cell's_charge": {"+3": {"guest": 1.97, "atom_that_it_replaces": 0.96, "nearest_neighbours": [{"element": "Se", "count": 6, "mean_charge": -0.92, "in_the_perfect_crystal": -0.96}]}}}, "second_code": {"method": "Our DFT code repeated the stable states in r²SCAN+rVV10 as single points on VASP's structures and spins, with its own PAW files and its own energies of the elements. It then searched each for a lower electronic state, with the spin free and the atoms held. The structures, the band edges, any change in a larger supercell and any hydrogen-like estimate are taken from the first calculation, so those aren't checked.", "formation_energy_from_the_elements_in_mid_gap": {"VASP_eV": 0.21, "dft_eV": 0.21, "difference_as_percent": -0.5}, "search_by_charge": {"+3": "It found no state more than 0.05 eV lower."}}}, "HSE06": {"method": {"name": "HSE06 supercell at one k-point, with the atoms relaxed from where r²SCAN+rVV10 left them after a search in PBEsol, and corrected for its size, with r²SCAN+rVV10's changes of energy in a larger supercell of 128 atoms at four k-points", "program": "Our DFT code, after the semilocal runs in VASP 6.6.1, with our own scripts for the search, the relaxations and the size correction", "known_error": "As it's run here, against 33 measured levels of 4d and 5d metals on a site (21 in Si or Ge), this method was 0.12 eV off on average, or 10% of the gap (32% at worst), and mostly too high, where guessing mid-gap is 26% off. Any that it didn't find in the gap (6) count as at its edge. That passed our mark. For impurities of all sorts it missed our pass mark in Ge, since it lacked over a fifth of the levels and it often mistook the change from one guest to another: 30 levels were 24% of the gap off on average, and mostly too high. The tests of the method as it's run here weren't blind: the calculation, and our rules for which values count, were refined after results on those cases had been seen, though nothing was fitted to them."}, "values": {"host_band_gap_eV": 0.72, "stable_charges": [3, 2, 1, 0], "further_charges_may_be_stable": true, "transition_levels": [{"charges": "+3/+2", "rests_on": "a hydrogen-like model with r²SCAN's band mass", "above_valence_band_eV": 0.72, "below_conduction_band_eV": 0.0, "kind": "shallow donor"}, {"charges": "+2/+1", "rests_on": "a hydrogen-like model with r²SCAN's band mass", "above_valence_band_eV": 0.72, "below_conduction_band_eV": 0.0, "kind": "shallow donor"}, {"charges": "+1/0", "rests_on": "a hydrogen-like model with r²SCAN's band mass", "above_valence_band_eV": 0.72, "below_conduction_band_eV": 0.0, "kind": "shallow donor"}]}}, "DD-RSH-CAM": {"method": {"name": "DD-RSH-CAM supercell at one k-point, with the atoms relaxed from where r²SCAN+rVV10 left them after a search in PBEsol, and corrected for its size, with r²SCAN+rVV10's changes of energy in a larger supercell of 128 atoms at four k-points", "program": "Our DFT code, after the semilocal runs in VASP 6.6.1, with our own scripts for the search, the relaxations and the size correction", "known_error": "As it's run here, against 31 measured levels of 4d and 5d metals on a site (21 in Si or Ge), this method was 0.17 eV off on average, or 13% of the gap (32% at worst), and mostly too high, where guessing mid-gap is 25% off. Any that it didn't find in the gap (6) count as at its edge. That passed our mark. It gave no value for 2 more. For impurities of all sorts it missed our pass mark in Ge, since it lacked over a fifth of the levels and it often mistook the change from one guest to another: 30 levels were 23% of the gap off on average, and mostly too high. The tests of the method as it's run here weren't blind: the calculation, and our rules for which values count, were refined after results on those cases had been seen, though nothing was fitted to them."}, "values": {"host_band_gap_eV": 0.54, "stable_charges": [3, 2, 1, 0], "further_charges_may_be_stable": true, "transition_levels": [{"charges": "+3/+2", "rests_on": "a hydrogen-like model with r²SCAN's band mass", "above_valence_band_eV": 0.54, "below_conduction_band_eV": 0.0, "kind": "shallow donor"}, {"charges": "+2/+1", "rests_on": "a hydrogen-like model with r²SCAN's band mass", "above_valence_band_eV": 0.54, "below_conduction_band_eV": 0.0, "kind": "shallow donor"}, {"charges": "+1/0", "rests_on": "a hydrogen-like model with r²SCAN's band mass", "above_valence_band_eV": 0.54, "below_conduction_band_eV": 0.0, "kind": "shallow donor"}]}}}, "agreement": "The functionals r²SCAN+rVV10, HSE06 and DD-RSH-CAM agree that this defect can turn positive (a donor level), and that it is stable at a charge of +3, +2, +1 and 0. A level counts here however deep it is, and needn't dope the crystal. Further charges may be stable in each. Of the levels that can be compared, (+3/+2) differs most: r²SCAN+rVV10, HSE06 and DD-RSH-CAM make it shallow by the same hydrogen-like model, and differ by 1% of the gap. These results aren't independent: the hybrids start from r²SCAN+rVV10's structures and spins, or from each other's, and try no other charge, and r²SCAN+rVV10 takes HSE06's band edges.", "formation_energy_from_the_elements_in_mid_gap": {"about": "The guest comes from its element at 0 K, and any atom that it replaces returns to its own, so no compound limits their chemical potentials. The Fermi level is in the middle of HSE06's gap, and each method has its own lowest charge there. The elements have r²SCAN's structures and magnetic orders in each method, but for weak moments and moves worth under 0.05 eV, and any change that r²SCAN found in a larger supercell is added in each. Unless it's noted otherwise, the r²SCAN and rev-vdW-DF2 values are VASP's, shifted by our DFT code's difference from it on single points in r²SCAN. The HSE06 value comes from the same code and supercells as its levels, with no dispersion forces. The rev-vdW-DF2 value comes from single points in VASP on r²SCAN's structures and spins, at each charge within 0.5 eV of the lowest in r²SCAN. HSE06's and rev-vdW-DF2's formation energies haven't been checked against measurements. HSE06's value rests on elemental Ta, and a hybrid is poorly suited to a metal with partly filled d bands.", "r²SCAN+rVV10": {"program": "VASP, shifted towards our DFT code", "charge": 3, "energy_eV": 0.21}, "HSE06": {"program": "our DFT code", "charge": 3, "energy_eV": -0.1, "by_charge_with_fermi_level_at_valence_band_top_eV": {"+3": -1.19}}, "rev-vdW-DF2": {"program": "VASP, shifted towards our DFT code", "charge": 3, "energy_eV": 0.22}, "agreement": {"on_the_sign": "too near zero to tell", "spread_eV": 0.32, "spread_as_percent_of_the_mean_size": 181}}, "explaining_quantities": {"about": "These are for the first supercell, and the charges that came out stable, except those whose energy is only an estimate. Each functional relaxes from the last one's structure, and stops once it's predicted to gain under 8 meV more (16 in r²SCAN, after its first step), so distances may be a few hundredths of an Å off its own minimum, or still the last one's. One k-point can split bonds that should be equal, by as much as 6% for a soft centre in a narrow gap, and so a splitting of that size doesn't show a real distortion. A guest's move off its site may be false too. Orbitals are Kohn–Sham ones at the supercell's one k-point, which misses the band edges, and count from that functional's own valence-band top with no correction for the cell's charge, so they aren't transition levels. The nearest atoms needn't all be bonded.", "host_band_edges_on_r²SCAN+rVV10's_structure_with_the_mean_potentials_aligned": {"r²SCAN+rVV10": {"valence_band_top_eV": 0.0, "conduction_band_bottom_eV": 0.57}, "HSE06": {"valence_band_top_eV": -0.12, "conduction_band_bottom_eV": 0.6}}, "host_static_permittivity_in_r²SCAN_principal_values": [215.4, 215.4, 215.4], "r²SCAN+rVV10": {"moments_and_shares": "within VASP's atomic spheres", "nearest_atoms_of_the_replaced_atom_Å": {"Se": [3.07, 3.07, 3.07, 3.07, 3.07, 3.07]}, "by_charge": {"+3": {"no_atom_moved_in_this_functional": true, "nearest_atoms_Å": {"Se": [2.58, 2.59, 2.63, 2.64, 2.64, 2.64]}, "guest_off_its_site_Å": 0.01, "largest_move_of_a_host_atom_Å": 0.49, "the_cell's_moment_μB": 0, "highest_filled_orbital": {"eV": -0.46, "percent_on_the_guest": 3}, "lowest_empty_orbital": {"eV": 0.89, "percent_on_the_guest": 16}}}}, "HSE06": {"moments_and_shares": "Hirshfeld's and Voronoi's, in our DFT code", "nearest_atoms_of_the_replaced_atom_Å": {"Se": [3.07, 3.07, 3.07, 3.07, 3.07, 3.07]}, "by_charge": {"+3": {"nearest_atoms_Å": {"Se": [2.57, 2.57, 2.63, 2.63, 2.63, 2.63]}, "guest_off_its_site_Å": 0.01, "largest_move_of_a_host_atom_Å": 0.51, "the_cell's_moment_μB": 0, "highest_filled_orbital": {"eV": -0.51, "percent_on_the_guest": 2}, "lowest_empty_orbital": {"eV": 1.09, "percent_on_the_guest": 4}}}}, "DD-RSH-CAM": {"moments_and_shares": "Hirshfeld's and Voronoi's, in our DFT code", "nearest_atoms_of_the_replaced_atom_Å": {"Se": [3.07, 3.07, 3.07, 3.07, 3.07, 3.07]}, "by_charge": {"+3": {"no_atom_moved_in_this_functional": true, "nearest_atoms_Å": {"Se": [2.58, 2.59, 2.63, 2.64, 2.64, 2.64]}, "guest_off_its_site_Å": 0.01, "largest_move_of_a_host_atom_Å": 0.49, "the_cell's_moment_μB": 0, "highest_filled_orbital": {"eV": -0.54, "percent_on_the_guest": 3}, "lowest_empty_orbital": {"eV": 0.92, "percent_on_the_guest": 4}}}}}, "structure": {"host": {"relaxed_in": "r²SCAN+rVV10", "relaxed_by": "our DFT code", "cell": {"a": 6.141}, "sites": [["Pb", "4a", 0, 0, 0], ["Se", "4b", 0.5, 0.5, 0.5]], "starting_structure": "a measured one from the Crystallography Open Database"}, "defect_in_r²SCAN+rVV10": {"supercell_vectors_Å": [[9.211, 0.0, -9.211], [0.0, 9.211, -9.211], [9.211, 9.211, 0.0]], "the_16_nearest_atoms_from_the_guest_by_charge_Å": {"+3": [["Se", 0.0, 2.58, -0.01], ["Se", 0.01, -2.59, 0.0], ["Se", -0.01, -0.01, 2.63], ["Se", -2.64, 0.0, 0.02], ["Se", 2.64, -0.01, -0.03], ["Se", 0.03, 0.0, -2.64], ["Pb", -3.08, -3.07, 0.0], ["Pb", 0.01, 3.07, 3.08], ["Pb", 0.01, -3.07, -3.08], ["Pb", -3.08, 3.07, 0.0], ["Pb", 3.09, 3.07, 0.0], ["Pb", 0.0, 3.07, -3.09], ["Pb", -3.08, 0.0, -3.09], ["Pb", 0.01, -3.07, 3.1], ["Pb", 3.1, -3.07, 0.01], ["Pb", 3.09, 0.0, 3.09]]}}}, "notes": {"on all the methods": ["Charges from +3 to +1 were calculated, in a supercell of 54 atoms whose images lie 13.0 Å apart. There, at one mean-value k-point, away from Γ, VASP relaxed 13 defect structures with PBEsol, and then, with r²SCAN+rVV10, the best at each charge that the defect held. A relaxation stops, often at its first step in the second functional, once it is predicted to gain under 4 meV more in the first or 8 meV in the second (16 after its first step), and that gain is counted. One that runs out of steps may have up to 50 meV left. The size correction (after Kumagai and Oba) uses a static permittivity of over 200. Of the structures in PBEsol, 4 began from random distortions, at a charge of +3. Where PBEsol left other forms near the best there, the lowest few were relaxed in r²SCAN+rVV10 too. That stage found no clearly lower state that is counted.", "Only the nearest neighbours are listed, so longer bonds may be left out.", "Every value leaves out spin–orbit coupling, which in r²SCAN+rVV10 narrows the host's gap by 0.54 eV (95%). It is strong in the 5d shell of Ta, so any level or spin that involves that shell is less sure.", "The host was relaxed with its symmetry kept. On a coarser k-mesh that both codes took, VASP's gap with the supercell's PAW files differs from our DFT code's in HSE06 by +0.020 eV (+2.7%), and in DD-RSH-CAM by +0.061 eV (+11.4%). The conduction-band bottom is set by our DFT code's gap, so depths below it from VASP's cells would change by as much against VASP's own.", "DD-RSH-CAM's share of exact exchange comes from the electronic permittivity in r²SCAN, and wasn't made self-consistent. Fitted to the screening in the random-phase approximation on r²SCAN's bands, its inverse range is 1.19 Å⁻¹.", "Spin–orbit coupling closes the host's gap in r²SCAN, or nearly does, and may invert its bands, so that gap's change may understate how far the edges move.", "The search can still miss a lower structure. In 91 settled defects of a random sample, twelve further random starting structures at each charge that they held lowered the least energy at some Fermi level by over 0.1 eV in 11, in r²SCAN's first supercell. The median of those falls was 0.4 eV (17% of the gap), and the largest 1.9 eV. Counting unstable charges too, 27 of 424 states fell by over 0.1 eV. This record's values include no such further random structures.", "To scale any error here, 0.1 eV is 14% of this crystal's gap in HSE06. The tests and other runs of ours that the methods' notes cite mostly used earlier builds of the programs."], "on r²SCAN+rVV10": ["Aligned by the mean electrostatic potential, HSE06's valence-band top lies 0.12 eV below r²SCAN+rVV10's, and its conduction-band bottom 0.03 eV above r²SCAN+rVV10's, whose gap is 0.57 eV with the supercell's settings. Unless it is said below, a deep level stays put while those edges move, so its depth changes by that edge's shift.", "With r²SCAN+rVV10, VASP also relaxed the states that are stable or nearly so in a larger supercell, of 128 atoms whose images lie 17.4 Å apart, and corrected them likewise. That changed their energies by +0.05 eV at +3. In that cell they and the perfect crystal were last relaxed with four k-points in place of one, which by itself changed their energies by up to 0.05 eV. The results include those changes, while the structures are the first cell's. Any other charge takes the change of the nearest one that was repeated. Counting from the valence-band top, the first cell alone gave (+3/+2) shallow, under 0.01 eV from the conduction-band bottom by a hydrogen-like model; (+2/+1) shallow, under 0.01 eV from the conduction-band bottom by a hydrogen-like model; (+1/0) shallow, under 0.01 eV from the conduction-band bottom by a hydrogen-like model.", "The level (+3/+2) is shallow: no deeper state of its electron was found by a search that began in PBEsol, and a hydrogen-like model with a calculated band mass of 0.17 free-electron masses binds it by under 0.01 eV. The level (+2/+1) is shallow: no deeper state of its electron was found by a search that began in PBEsol, and a hydrogen-like model with a calculated band mass of 0.17 free-electron masses binds it by under 0.01 eV. The level (+1/0) is shallow: no supercell had that charge, and a hydrogen-like model with a calculated band mass of 0.17 free-electron masses binds it by under 0.01 eV.", "At a charge of +3, it has 6 Se at 2.58 to 2.64 Å, where Pb had 6 Se at 3.07 Å.", "Where Ta has a partly filled d or f shell, its levels are less sure, since r²SCAN misplaces such a shell. No run was made at a charge of 0, so a deeper state there isn't ruled out. No run was made at a negative charge, since the search stops where PBEsol shows no level of the defect's own for more electrons, so such a state isn't ruled out.", "With the Fermi level less than 0.16 eV above the valence-band top its energy is below zero, so it would form until it had pushed the Fermi level back.", "The chemical potentials rest on energies at 0 K in r²SCAN+rVV10, by our DFT code, of the elements, the host and any competing phases, each relaxed within its symmetry and searched for lower magnetic states in small cells. Those phases were picked from lists of known and predicted crystals by earlier calculations and learned potentials' estimates, so one may have been missed. Unmeasured cells that seem to be only the host with a little of the guest weren't counted.", "The formation energy depends only on the difference between the two chemical potentials, and other pairs may give the same."], "on HSE06": ["Our DFT code then relaxed the perfect cell and two of the defect's structures in HSE06, on the same lattice but without dispersion forces. The perfect cell's atoms hardly moved. The valence-band top is the perfect cell's highest level, moved by HSE06's step from its k-point to the true top, and the gap of 0.7 eV is HSE06's by our DFT code.", "At each structure's end our DFT code searched for a lower electronic state, with the net spin free. The atoms were held in that search, so it can miss a state that is lower only once they have moved. At a charge of +2 the state that counts is that search's, with one unpaired electron, and lies 0.15 eV below the state with one unpaired electron from which the search began, which is part of its gain on relaxing.", "With r²SCAN+rVV10, VASP also relaxed the states that are stable or nearly so in a larger supercell, of 128 atoms whose images lie 17.4 Å apart, and corrected them likewise. That changed their energies by +0.05 eV at +3. In that cell they and the perfect crystal were last relaxed with four k-points in place of one, which by itself changed their energies by up to 0.05 eV. HSE06 wasn't run in that cell, and its energies at those charges are given the same changes. Any other charge takes the change of the nearest one that was repeated.", "As the Fermi level rises through the gap, the defect's charge goes from +3 to +2, then +1, then 0. (+3/+2) is shallow: no deeper state of its electron was found, and a hydrogen-like model with a calculated band mass of 0.17 free-electron masses binds it by under 0.01 eV. (+2/+1) is shallow: no deeper state of its electron was found, and a hydrogen-like model with a calculated band mass of 0.17 free-electron masses binds it by under 0.01 eV. (+1/0) is shallow: no supercell had that charge, and a hydrogen-like model with a calculated band mass of 0.17 free-electron masses binds it by under 0.01 eV. No negative state was found to be stable in the gap.", "Counting from the valence-band top, the study from r²SCAN+rVV10's energies, in the same gap, has (+3/+2) shallow, under 0.01 eV from the conduction-band bottom by a hydrogen-like model; (+2/+1) shallow, under 0.01 eV from the conduction-band bottom by a hydrogen-like model; (+1/0) shallow, under 0.01 eV from the conduction-band bottom by a hydrogen-like model.", "At a charge of +3, it has 6 Se at 2.57 to 2.63 Å, where Pb had 6 Se at 3.07 Å.", "The defect's own relaxation in HSE06 gained 0.00 eV at +3 and 0.16 eV at +2.", "Where Ta has a partly filled d or f shell, its levels are less sure, since its starting structures and spins come from semilocal functionals, and a hybrid too can misplace such a shell. No run was made at a charge of 0, so a deeper state there isn't ruled out. No run was made at a negative charge, since the search stops where PBEsol shows no level of the defect's own for more electrons, so such a state isn't ruled out.", "A shallow level's depth isn't the hybrid's own, since the model takes the mass and permittivity that the study in r²SCAN used."], "on DD-RSH-CAM": ["Our DFT code then relaxed the perfect cell and two of the defect's structures in DD-RSH-CAM, on the same lattice but without dispersion forces. The perfect cell's atoms hardly moved. The valence-band top is the perfect cell's highest level, moved by DD-RSH-CAM's step from its k-point to the true top, and the gap of 0.5 eV is DD-RSH-CAM's by our DFT code. DD-RSH-CAM's share of exact exchange falls from 100% at short range to 6% at long range, which is the inverse of the crystal's electronic permittivity, and is half way between at 0.4 Å.", "At each structure's end our DFT code searched for a lower electronic state, with the net spin free. The atoms were held in that search, so it can miss a state that is lower only once they have moved. For the states that count it found none more than 0.03 eV lower.", "With r²SCAN+rVV10, VASP also relaxed the states that are stable or nearly so in a larger supercell, of 128 atoms whose images lie 17.4 Å apart, and corrected them likewise. That changed their energies by +0.05 eV at +3. In that cell they and the perfect crystal were last relaxed with four k-points in place of one, which by itself changed their energies by up to 0.05 eV. DD-RSH-CAM wasn't run in that cell, and its energies at those charges are given the same changes. Any other charge takes the change of the nearest one that was repeated.", "As the Fermi level rises through the gap, the defect's charge goes from +3 to +2, then +1, then 0. (+3/+2) is shallow: no deeper state of its electron was found, and a hydrogen-like model with a calculated band mass of 0.17 free-electron masses binds it by under 0.01 eV. (+2/+1) is shallow: no deeper state of its electron was found, and a hydrogen-like model with a calculated band mass of 0.17 free-electron masses binds it by under 0.01 eV. (+1/0) is shallow: no supercell had that charge, and a hydrogen-like model with a calculated band mass of 0.17 free-electron masses binds it by under 0.01 eV. No negative state was found to be stable in the gap.", "Counting from the valence-band top, the study from r²SCAN+rVV10's energies, in HSE06's gap of 0.7 eV, has (+3/+2) shallow, under 0.01 eV from the conduction-band bottom by a hydrogen-like model; (+2/+1) shallow, under 0.01 eV from the conduction-band bottom by a hydrogen-like model; (+1/0) shallow, under 0.01 eV from the conduction-band bottom by a hydrogen-like model.", "At a charge of +3, it has 6 Se at 2.58 to 2.64 Å, where Pb had 6 Se at 3.07 Å.", "In DD-RSH-CAM some of the charge is in a band at a charge of +2, so that state is left out.", "The defect's own relaxation in DD-RSH-CAM gained 0.00 eV at +3.", "Where Ta has a partly filled d or f shell, its levels are less sure, since its starting structures and spins come from semilocal functionals, and a hybrid too can misplace such a shell. No run was made at a charge of 0, so a deeper state there isn't ruled out. No run was made at a negative charge, since the search stops where PBEsol shows no level of the defect's own for more electrons, so such a state isn't ruled out.", "These further numbers aren't settled. A state at a charge of +2 isn't counted, since some of the charge is in a band. If it is counted, then by DD-RSH-CAM's own states, at +3 and +2, (+3/+2) lies 0.23 eV inside the conduction band. The energy of so spread an electron depends on the cell. At its one k-point, the perfect crystal's lowest empty level lies 0.36 eV above the conduction-band bottom, and the electron gains up to 0.10 eV by exchange with itself.", "A shallow level's depth isn't the hybrid's own, since the model takes the mass and permittivity that the study in r²SCAN used."]}, "run_times": ["HSE06 single point, with a search for lower states, in our DFT code (54 atoms): 208 s on 8 vCPUs (AMD EPYC).", "HSE06 relaxation, with a search for lower states, in our DFT code, 3 runs (54 atoms): 107 to 2,697 s each on 8 vCPUs (AMD EPYC).", "HSE06 band edges of the host in our DFT code (2 atoms): 6 s on 16 vCPUs (AMD EPYC).", "DD-RSH-CAM single point, with a search for lower states, in our DFT code (54 atoms): 393 s on 8 vCPUs (AMD EPYC).", "DD-RSH-CAM relaxation, with a search for lower states, in our DFT code, 3 runs (54 atoms): 129 to 11,412 s each on 8 vCPUs (AMD EPYC, Intel Xeon).", "DD-RSH-CAM band edges of the host in our DFT code (2 atoms): 6 s on 16 vCPUs (AMD EPYC).", "HSE06 single point of a reference in our DFT code, 2 runs (1 atoms): 13 to 15 s each on 8 vCPUs (AMD EPYC).", "r²SCAN+rVV10 single point, with a search for lower states, in our DFT code, 2 runs (54 atoms): 60 to 70 s each on 8 vCPUs (AMD EPYC).", "r²SCAN+rVV10 single point of a reference in our DFT code, 2 runs (1 atoms): 4 to 7 s each on 8 vCPUs (AMD EPYC, Intel Xeon)."]}